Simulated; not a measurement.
{"formula": "BaCu2Si", "space_group": "R-3m", "property": "band gap", "method": {"name": "HSE06, without phonons or spin–orbit coupling", "program": "dft", "known_error": "In our tests HSE06 closed several narrow gaps, of up to 0.3 eV, and an optical one of 0.75 eV. A zero can also be false where the real crystal has a lower symmetry."}, "structure": {"cell": {"a": 4.164, "c": 16.956}, "sites": [["Ba", "3a", 0, 0, 0], ["Cu", "6c", 0, 0, 0.1861], ["Si", "3b", 0, 0, 0.5]], "relaxed_in": "r²SCAN", "starting_structure": "a calculated one from the Alexandria database"}, "values": {"band_gap_eV": 0.0}, "ground_state": {"method": "r²SCAN", "program": "dft", "energy_above_hull_meV_per_atom": 0, "band_gap_eV": 0.0, "magnetic_order": "none"}, "run_times": {"this_property": ["HSE06 single point with band energies (4 atoms, 196 k-points, bands at 7 k-points): 17 s on 16 vCPUs (AMD EPYC)."]}}